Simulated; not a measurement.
{"formula": "Ca3CrN3", "space_group": "P6_3/m", "property": "plasma frequency and Fermi velocity", "method": {"name": "r²SCAN", "program": "The DFT code and BoltzTraP2 26.3.1", "known_error": "In our tests on 28 metals, its plasma frequencies missed the measured ones by 13% in the median and were mostly too high, most of all in the magnets Fe and FeSn, at 1.7 and 2.6 times the measured."}, "notes": ["BoltzTraP2 interpolated the bands from 16530 irreducible k-points. The sums over the Fermi surface are at 300 K, without spin–orbit coupling. The plasma frequency is Drude's, unscreened. All electrons are taken to have one mean free path λ, which isn't calculated. Correlations that make electrons heavier are left out."], "caution": "Some of these results are doubtful; see the notes after them.", "structure": {"cell": {"a": 7.31, "c": 4.924}, "sites": [["Ca", "6h", 0.3535, 0.085, 0.25], ["Cr", "2c", "1/3", "2/3", 0.25], ["N", "6h", 0.1111, 0.6902, 0.25]], "relaxed_in": "r²SCAN", "starting_structure": "a guess, made by putting other elements into another crystal's structure, and relaxing or resizing it with learned potentials"}, "values": {"plasma_frequency_eV": 1.1, "rms_fermi_velocity_1e5_m_per_s": 1.73, "resistivity_times_mean_free_path_1e-16_ohm_m2": 75.7, "lowest_plasma_frequency_eV": 0.82, "highest_plasma_frequency_eV": 1.51, "resistivity_times_mean_free_path_along_best_axis_1e-16_ohm_m2": 37.0, "resistivity_times_mean_free_path_along_worst_axis_1e-16_ohm_m2": 159}, "ground_state": {"method": "r²SCAN", "program": "dft", "energy_above_hull_meV_per_atom": 31, "magnetic_order": "none"}, "notes_on_the_results": {"notes": ["The plasma frequency is 0.82 eV in the ab plane and 1.51 along c, with a root mean square of 1.10. On their own k-mesh, these sums have 0.25 states per eV and atom at the Fermi level.", "The resistivity times λ is 159 × 10⁻¹⁶ Ω m² in the ab plane and 37.0 along c, with a harmonic mean of 75.7.", "In this method it has few carriers, whose number rests on a slight overlap of the bands, so these figures are only rough.", "The remaining notes are on the crystal's structure and ground state.", "The crystal lies 31 meV per atom above another structure of this formula, a measured one (COD 1005045) in space group Cmcm."]}, "run_times": {"this_property": ["r²SCAN single point with band energies, 25 runs (14 atoms, 288 k-points): from 8 s (bands at 105 k-points) to 61 s (bands at 1,837 k-points) on 16 vCPUs, summing to 13 min.", "BoltzTraP2, band interpolation and Boltzmann transport, 5 runs (14 atoms): from 4 s (6 bands, 54 irreducible k-points) to 30 s (7 bands, 1,995 irreducible k-points) on 4 vCPUs (Intel Xeon), summing to 49 s.", "BoltzTraP2, band interpolation and Boltzmann transport, 2 runs (14 atoms): 2.3 min (7 bands, 5,886 irreducible k-points) and 24 min (8 bands, 16,530 irreducible k-points) on 32 vCPUs.", "Together these used 18 vCPU-hours."]}}